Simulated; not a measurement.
{"formula": "CoFeP4O12", "space_group": "C2/c", "property": "a calculation that gave no result", "of": {"calculation": "a core-hole calculation", "settings": {"element": "O"}}, "method": {"name": "a core-hole calculation in r²SCAN, for the crystal as relaxed in r²SCAN+U (U = 2.3 eV on Co and 2.5 eV on Fe)", "program": "VASP 6.6.1"}, "notes": ["The remaining notes are on the crystal's structure and ground state.", "In our tests on oxides, the gap in r²SCAN with a U missed measured ones by 0.5 eV on average, and was about as often too wide as too narrow.", "r²SCAN+U can choose the wrong magnetic order, or give one to a crystal that really has none."], "structure": {"cell": {"a": 11.861, "b": 8.359, "c": 9.96, "beta": 118.56}, "sites": [["Co", "4c", 0.25, 0.25, 0], ["Fe", "4e", 0, 0.5524, 0.25], ["P", "8f", 0.01, 0.2348, 0.4773], ["P", "8f", 0.195, 0.0065, 0.6968], ["O", "8f", 0.0344, 0.3757, 0.4069], ["O", "8f", 0.0482, 0.2561, 0.918], ["O", "8f", 0.0756, 0.1093, 0.1538], ["O", "8f", 0.142, 0.1399, 0.5658], ["O", "8f", 0.2044, 0.4168, 0.824], ["O", "8f", 0.2322, 0.0761, 0.8479]], "relaxed_in": "r²SCAN+U (U = 2.3 eV on Co and 2.5 eV on Fe)", "starting_structure": "a guess, made by putting other elements into another crystal's structure, and relaxing or resizing it with learned potentials"}, "ground_state": {"method": "r²SCAN+U", "program": "our DFT code", "energy_above_hull_meV_per_atom": 0, "magnetic_order": "antiferromagnetic"}, "notes_on_the_results": {"notes": ["The electrons did not reach self-consistency."]}, "run_times": {"this_calculation": ["VASP, r²SCAN ground state with its core levels (72 atoms, 60 k-points, spin-polarised): 7.9 h on 16 vCPUs (AMD EPYC).", "VASP, r²SCAN ΔSCF core-level binding energy from a ground state and a core-hole run (72 atoms, 12 k-points, spin-polarised): 1.8 h on 16 vCPUs (Intel Xeon).", "VASP, r²SCAN ΔSCF core-level binding energy from a ground state and a core-hole run, with its SCF unconverged (72 atoms, 12 k-points, spin-polarised): 4.8 h on 16 vCPUs (AMD EPYC).", "Together these used 232 vCPU-hours."]}}